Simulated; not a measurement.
{"formula": "RbLiNpTe3", "space_group": "Cmcm", "property": "Bader charges", "method": {"name": "r²SCAN+rVV10, with Bader's analysis of the density", "program": "our DFT code", "known_error": "In our tests on over 100 crystals, our DFT code's and VASP's mean charges of an element differed by 0.01 e in the median, and by about 0.3 e at most, in perchlorates, where our DFT code's match a calculation with all the electrons."}, "notes": ["Sites are numbered by element in the order of the structure's list, and are given only where an element's atoms differ by 0.05 e or more.", "A Bader charge is not an oxidation state: in a salt it's usually smaller, and in an alloy it also counts how the atoms share the space.", "Our own script averages the atoms' charges, and gives any maximum of the density on a bond between two like atoms of a non-metal or metalloid to those atoms.", "The values leave out spin–orbit coupling.", "The remaining notes are on the crystal's structure and ground state.", "A partly filled 5f shell has several states in r²SCAN, and a calculation can end in one that is up to 0.1 eV per atom above the lowest, with another gap and another ranking of the magnetic orders.", "The ground state's moments on neptunium are the spins alone, without the orbital moments that spin–orbit coupling brings. The real moments on neptunium, and their order, may be quite different, or they may vanish.", "With moments on an open 5f shell, the gap in r²SCAN+rVV10 was typically one to two thirds of HSE06's in our tests, both without spin–orbit coupling, which may narrow them.", "With spin–orbit coupling a gap in r²SCAN+rVV10 is usually too narrow, so it needn't be nearer the real one than the gap without.", "r²SCAN+rVV10 can choose the wrong magnetic order, or give one to a crystal that really has none."], "caution": "The crystal's structure or ground state is in some doubt; see the notes after the results.", "structure": {"cell": {"a": 4.514, "b": 15.403, "c": 11.692}, "sites": [["Rb", "4c", 0, 0.2552, 0.25], ["Li", "4c", 0, 0.54, 0.25], ["Np", "4a", 0, 0, 0], ["Te", "4c", 0, 0.9408, 0.25], ["Te", "8f", 0, 0.3699, 0.5483]], "relaxed_in": "r²SCAN+rVV10", "starting_structure": "a calculated one from the Open Quantum Materials Database"}, "values": {"mean_charges_e": {"Rb": 0.8, "Li": 0.86, "Np": 1.72, "Te": -1.13}, "charges_of_unlike_sites_e": {"Te1": -1.19, "Te2": -1.09}, "mean_basin_volumes_Å3": {"Rb": 29.2, "Li": 3.8, "Np": 22.4, "Te": 49.3}}, "ground_state": {"method": "r²SCAN+rVV10", "program": "our DFT code", "energy_above_hull_meV_per_atom": 36, "magnetic_order": "antiferromagnetic"}, "notes_on_the_results": {"notes": ["The remaining notes are on the crystal's structure and ground state.", "The ground state's band edges weren't searched for again with spin–orbit coupling, so its gap with that may be too wide."]}, "run_times": {"this_property": ["Our DFT code, r²SCAN+rVV10 single point with Bader charges (24 atoms, 48 k-points, spin-polarised): 8.0 min on 16 vCPUs (Intel Xeon)."]}}